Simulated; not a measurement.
{"material": "amorphous SiSnO₄ on Ga₂AsSb", "family": "amorphous insulators on silicon, germanium and other cubic channels", "design": {"channel": "Ga2AsSb", "host": "Sn", "guest": "Si", "share": 0.5, "nitrogen": 0}, "what": "one cell of amorphous SiSnO₄", "formula": "Sn19O76Si19", "method": "Quenched from the melt with the learned potential PET-MAD, which also gave the vibrations, and relaxed with its cell in r²SCAN (our DFT code). The gap with vibrations is from one snapshot, so its difference from the gap at rest is noisy. A gap is at Γ. It passes over one filled level for every 20 anions, and up to as many empty ones that are spread over fewer than ten atoms. The optical permittivity is from r²SCAN in VASP.", "check_against_measurements": {"summary": "This method failed its check, against internal photoemission from one group on 12 channels and photoemission from seven groups on silicon. Between channels, a change in the insulator's conduction edge over the channel's valence edge was 0.68 eV off (root mean square), where 0.5 was allowed and predicting no change gives 0.70. A change of insulator was 0.69 eV off for electrons, against 0.64, and 0.87 for holes, against 0.92. Without silica, both were about twice as far off as predicting no change. Against internal photoemission, the conduction edges of insulators other than silica lay 0.5 eV too low on silicon, on average, and 0.5 eV too high on germanium. Barriers for holes were 0.7 eV too high on average, and Al₂O₃'s and HfO₂'s on silicon 0.9 to 2.3 eV too high. Nine of the alloy channels weren't compared, SiGe among them. The channel's gap, which the barrier for electrons subtracts, is unchecked, as are the density, the permittivity and the bonds.", "properties": {}}, "caveats": ["By our own rule, a cell is partly crystallised if its cations' strongest Bragg peak is over half a perfect crystal's. Glassy ones have 0.15 to 0.4 of it, and some lie between.", "The hybrid's gaps of these glasses can miss those of real films by about 2 eV either way. Silica's is 9.9 eV against a measured 8.9 (Afanas'ev and Stesmans, 2000)."], "quench_ps": 13.8, "partly_crystallised": false, "density_g_cm3": 3.88, "optical_permittivity_zz": 2.818, "gap_ev": {"r2scan": 2.752, "hse06": 3.853, "dielectric_dependent_pbe0": 5.644, "dielectric_dependent_pbe0_with_vibrations": 5.453}, "cations": {"Si": {"anions_around": 4.0, "median_bond_angstrom": 1.621}, "Sn": {"anions_around": 5.053, "median_bond_angstrom": 2.006}}, "largest_force_left_ev_angstrom": 0.036, "structure_from_learned_potential": {"lattice_angstrom": [[12.027, 0.0, 0.0], [0.0, 12.027, 0.0], [0.0, 0.0, 12.027]], "sites_fractional": [["O", 0.0467, 0.9528, 0.28], ["O", 0.0024, 0.455, 0.9689], ["O", 0.302, 0.0728, 0.0391], ["Si", 0.3331, 0.2653, 0.5444], ["O", 0.1277, 0.0919, 0.9041], ["Sn", 0.1372, 0.904, 0.7115], ["Sn", 0.7838, 0.8873, 0.3398], ["O", 0.8675, 0.0718, 0.821], ["O", 0.7586, 0.5584, 0.0921], ["O", 0.2914, 0.9577, 0.694], ["O", 0.5488, 0.0216, 0.6755], ["O", 0.2648, 0.9473, 0.2212], ["O", 0.3635, 0.7822, 0.4877], ["O", 0.5589, 0.5423, 0.2841], ["O", 0.0261, 0.5954, 0.402], ["Sn", 0.3431, 0.5388, 0.6061], ["Si", 0.5581, 0.5787, 0.4151], ["Sn", 0.97, 0.0719, 0.1768], ["O", 0.0223, 0.2033, 0.5104], ["Sn", 0.0433, 0.885, 0.449], ["O", 0.1146, 0.6499, 0.9421], ["Si", 0.9006, 0.6439, 0.4134], ["Si", 0.1866, 0.1392, 0.0159], ["Si", 0.2562, 0.3664, 0.0822], ["O", 0.7328, 0.3455, 0.284], ["O", 0.1464, 0.0075, 0.4933], ["O", 0.9035, 0.7443, 0.0111], ["O", 0.4994, 0.4453, 0.8858], ["Si", 0.5955, 0.0004, 0.1847], ["O", 0.915, 0.7806, 0.3901], ["O", 0.9554, 0.9558, 0.0468], ["O", 0.324, 0.3779, 0.6122], ["Si", 0.931, 0.4116, 0.8643], ["O", 0.2419, 0.3393, 0.2124], ["O", 0.0702, 0.0709, 0.6813], ["O", 0.2046, 0.2721, 0.0011], ["Sn", 0.2829, 0.689, 0.8679], ["O", 0.8055, 0.8029, 0.1925], ["Si", 0.0945, 0.4968, 0.4633], ["O", 0.8105, 0.3643, 0.9006], ["O", 0.7082, 0.9069, 0.4854], ["Si", 0.5193, 0.5646, 0.8085], ["O", 0.9424, 0.2095, 0.3013], ["O", 0.4928, 0.5657, 0.0699], ["O", 0.6215, 0.1252, 0.2271], ["Sn", 0.0531, 0.8145, 0.9702], ["Sn", 0.6742, 0.4675, 0.1953], ["Si", 0.2694, 0.2419, 0.3013], ["Si", 0.0834, 0.5453, 0.0264], ["O", 0.3449, 0.1491, 0.242], ["O", 0.2749, 0.5914, 0.2445], ["O", 0.1608, 0.7963, 0.3447], ["Sn", 0.3826, 0.659, 0.1425], ["O", 0.4873, 0.5319, 0.683], ["Si", 0.4947, 0.4396, 0.0228], ["Sn", 0.6777, 0.3964, 0.8124], ["O", 0.8612, 0.171, 0.0985], ["O", 0.6392, 0.4947, 0.4792], ["O", 0.2536, 0.622, 0.7202], ["O", 0.7398, 0.4172, 0.6572], ["O", 0.7598, 0.1004, 0.593], ["O", 0.8281, 0.6015, 0.3079], ["O", 0.6652, 0.9635, 0.0766], ["O", 0.0545, 0.4713, 0.5875], ["Sn", 0.4067, 0.0122, 0.5966], ["Si", 0.116, 0.1196, 0.5582], ["O", 0.7753, 0.8833, 0.8814], ["O", 0.4581, 0.9872, 0.4444], ["O", 0.6538, 0.561, 0.819], ["O", 0.3865, 0.3713, 0.0569], ["O", 0.1521, 0.1905, 0.3426], ["Sn", 0.0055, 0.1516, 0.8161], ["O", 0.1221, 0.8152, 0.1197], ["Si", 0.8623, 0.9377, 0.7981], ["O", 0.6135, 0.2526, 0.7762], ["Sn", 0.7693, 0.1971, 0.231], ["O", 0.8539, 0.6268, 0.5368], ["O", 0.1149, 0.121, 0.1261], ["Sn", 0.6138, 0.1677, 0.6361], ["O", 0.9044, 0.9786, 0.4737], ["O", 0.8248, 0.0257, 0.2576], ["O", 0.6176, 0.9055, 0.2849], ["O", 0.315, 0.7378, 0.0207], ["O", 0.0005, 0.3097, 0.8032], ["Sn", 0.8759, 0.6505, 0.1532], ["O", 0.4354, 0.183, 0.5826], ["O", 0.8346, 0.9086, 0.6711], ["Si", 0.3434, 0.04, 0.1641], ["O", 0.8407, 0.3941, 0.486], ["Sn", 0.5009, 0.8365, 0.3978], ["O", 0.4483, 0.6665, 0.8544], ["O", 0.203, 0.4856, 0.0485], ["O", 0.6032, 0.3802, 0.0728], ["O", 0.9922, 0.8897, 0.8206], ["O", 0.0745, 0.812, 0.594], ["Sn", 0.803, 0.8867, 0.0421], ["Si", 0.7981, 0.9775, 0.5609], ["Sn", 0.2931, 0.6796, 0.3809], ["Si", 0.1523, 0.8775, 0.2322], ["O", 0.6374, 0.2783, 0.5156], ["Si", 0.0394, 0.2542, 0.3844], ["O", 0.4654, 0.9879, 0.1555], ["O", 0.9184, 0.5118, 0.7762], ["O", 0.4155, 0.7589, 0.2713], ["O", 0.2192, 0.5554, 0.4786], ["O", 0.4273, 0.5685, 0.4571], ["O", 0.026, 0.5865, 0.1401], ["O", 0.0773, 0.3845, 0.389], ["Si", 0.7102, 0.389, 0.5222], ["O", 0.1869, 0.8306, 0.855], ["O", 0.3337, 0.2873, 0.411], ["Sn", 0.8947, 0.4888, 0.6171], ["O", 0.5991, 0.7072, 0.427], ["O", 0.2293, 0.186, 0.5815]]}, "structure_after_r2scan": {"lattice_angstrom": [[12.178, -0.006, 0.135], [-0.006, 11.841, -0.197], [0.135, -0.197, 11.892]], "sites_fractional": [["O", 0.0506, 0.9555, 0.2857], ["O", 0.0116, 0.4518, 0.9648], ["O", 0.3044, 0.063, 0.035], ["Si", 0.3291, 0.2775, 0.5511], ["O", 0.1262, 0.0817, 0.903], ["Sn", 0.1362, 0.9078, 0.718], ["Sn", 0.7758, 0.8793, 0.3395], ["O", 0.8686, 0.0645, 0.8358], ["O", 0.7682, 0.5514, 0.0786], ["O", 0.2878, 0.9629, 0.7016], ["O", 0.5411, 0.0268, 0.6804], ["O", 0.2673, 0.9418, 0.2185], ["O", 0.3631, 0.7475, 0.5043], ["O", 0.5707, 0.5384, 0.268], ["O", 0.0335, 0.6075, 0.4094], ["Sn", 0.3573, 0.5609, 0.5932], ["Si", 0.5634, 0.5662, 0.403], ["Sn", 0.9727, 0.066, 0.1812], ["O", 0.0223, 0.2109, 0.5136], ["Sn", 0.0431, 0.8969, 0.4548], ["O", 0.1244, 0.6472, 0.9407], ["Si", 0.9068, 0.6503, 0.417], ["Si", 0.1893, 0.1281, 0.0149], ["Si", 0.2613, 0.361, 0.0792], ["O", 0.7225, 0.3432, 0.2446], ["O", 0.153, 0.0187, 0.4941], ["O", 0.909, 0.7307, 0.0108], ["O", 0.4448, 0.4777, 0.8659], ["Si", 0.5935, 0.9909, 0.1904], ["O", 0.9144, 0.7892, 0.3957], ["O", 0.9551, 0.9448, 0.0511], ["O", 0.3361, 0.3967, 0.6142], ["Si", 0.936, 0.411, 0.8626], ["O", 0.2482, 0.3413, 0.2118], ["O", 0.0681, 0.0745, 0.6847], ["O", 0.2066, 0.2626, 0.0016], ["Sn", 0.2899, 0.7004, 0.864], ["O", 0.802, 0.7894, 0.1938], ["Si", 0.0941, 0.502, 0.4662], ["O", 0.8185, 0.3612, 0.9046], ["O", 0.7158, 0.9163, 0.4901], ["Si", 0.5122, 0.5835, 0.7999], ["O", 0.9394, 0.2094, 0.3033], ["O", 0.4907, 0.5625, 0.0696], ["O", 0.6236, 0.1178, 0.2345], ["Sn", 0.0539, 0.8091, 0.9726], ["Sn", 0.6617, 0.4598, 0.1545], ["Si", 0.267, 0.2436, 0.302], ["Si", 0.0937, 0.5419, 0.0235], ["O", 0.3429, 0.1476, 0.2407], ["O", 0.2685, 0.5915, 0.2346], ["O", 0.1636, 0.8007, 0.3496], ["Sn", 0.3793, 0.6624, 0.1395], ["O", 0.5013, 0.5639, 0.6666], ["Si", 0.4762, 0.4475, 0.9921], ["Sn", 0.6833, 0.4024, 0.8308], ["O", 0.8663, 0.1586, 0.0967], ["O", 0.6438, 0.4867, 0.4692], ["O", 0.2609, 0.6325, 0.7153], ["O", 0.7323, 0.4292, 0.6652], ["O", 0.7595, 0.1047, 0.6169], ["O", 0.8415, 0.5988, 0.3106], ["O", 0.6685, 0.9501, 0.0837], ["O", 0.0502, 0.4773, 0.5903], ["Sn", 0.4006, 0.022, 0.605], ["Si", 0.1155, 0.1308, 0.5644], ["O", 0.7781, 0.8687, 0.8837], ["O", 0.4415, 0.9696, 0.4526], ["O", 0.6368, 0.5619, 0.8402], ["O", 0.3911, 0.3623, 0.0482], ["O", 0.1477, 0.1946, 0.338], ["Sn", 0.0026, 0.1487, 0.8263], ["O", 0.1191, 0.8094, 0.1237], ["Si", 0.8641, 0.9289, 0.8026], ["O", 0.6053, 0.2649, 0.7873], ["Sn", 0.7705, 0.1879, 0.2286], ["O", 0.855, 0.6296, 0.5396], ["O", 0.1171, 0.1095, 0.126], ["Sn", 0.6118, 0.1717, 0.6483], ["O", 0.9145, 0.9965, 0.4914], ["O", 0.8275, 0.0189, 0.2652], ["O", 0.6111, 0.8976, 0.2921], ["O", 0.3183, 0.7461, 0.0219], ["O", 0.0014, 0.3058, 0.7957], ["Sn", 0.8828, 0.6374, 0.1535], ["O", 0.4269, 0.1892, 0.5858], ["O", 0.8351, 0.9052, 0.6739], ["Si", 0.3452, 0.0347, 0.1612], ["O", 0.837, 0.3851, 0.4924], ["Sn", 0.4957, 0.821, 0.408], ["O", 0.4538, 0.6994, 0.8429], ["O", 0.2112, 0.4805, 0.042], ["O", 0.6003, 0.3931, 0.0043], ["O", 0.9922, 0.8813, 0.8214], ["O", 0.0811, 0.817, 0.5924], ["Sn", 0.805, 0.8721, 0.0447], ["Si", 0.8043, 0.9847, 0.5702], ["Sn", 0.2813, 0.6767, 0.3772], ["Si", 0.1538, 0.8765, 0.2345], ["O", 0.6357, 0.275, 0.5234], ["Si", 0.0357, 0.2574, 0.3858], ["O", 0.4669, 0.9835, 0.1549], ["O", 0.915, 0.5124, 0.7794], ["O", 0.4094, 0.7578, 0.2769], ["O", 0.2203, 0.552, 0.4755], ["O", 0.4338, 0.5501, 0.4368], ["O", 0.0343, 0.5814, 0.1407], ["O", 0.0695, 0.3906, 0.3865], ["Si", 0.7073, 0.3882, 0.5302], ["O", 0.1878, 0.8376, 0.8615], ["O", 0.326, 0.2891, 0.415], ["Sn", 0.891, 0.4906, 0.6181], ["O", 0.602, 0.6991, 0.4236], ["O", 0.2208, 0.2071, 0.5945]]}, "run_times": ["r²SCAN and HSE06 on the channel's crystal in our DFT code (8 atoms): 91 s on 16 vCPUs (AMD EPYC).", "melt, quench and vibrations of the glass with PET-MAD, 6 runs (114 atoms): 2,376 to 2,597 s each on 4 vCPUs (AMD EPYC).", "r²SCAN relaxation of the glass in our DFT code, 6 runs (114 atoms): 171 to 1,532 s each on 16 vCPUs (AMD EPYC, Intel Xeon).", "levels of the glass in our DFT code, once with HSE06 and twice with dielectric-dependent PBE0, 6 runs (114 atoms): 334 to 746 s each on 16 vCPUs (AMD EPYC, Intel Xeon).", "melt and quench of the insulator on the channel with PET-MAD, 10 runs (256 atoms): 455 to 1,346 s each on 16 vCPUs (AMD EPYC, Intel Xeon).", "r²SCAN relaxation of the stack in our DFT code, 10 runs (256 atoms): 299 to 738 s each on 16 vCPUs (AMD EPYC, Intel Xeon)."]}